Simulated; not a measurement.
{"material": "amorphous La₅₀Ta₅₀ oxide", "family": "optical oxide films and glasses", "design": {"base": "La", "second": "Ta", "second_percent": 50, "third": null, "third_percent": 0, "fourth": null, "fourth_percent": 0}, "nominal_atomic_percent": {"La": 16.67, "O": 66.67, "Ta": 16.67}, "method": "One cell of this glass, which learned potentials quenched from the melt and DFT then relaxed. One cell's values scatter about the glass's. Springs kept the hot anions from pairing. So fast a quench leaves more disorder than a real glass has, and the composition may really crystallise or unmix. VASP then calculated the cells in r²SCAN+rVV10 at one k-point, without spin. A cell counts as relaxed if no force is over 0.15 eV/Å. A learned potential proposes how the ions follow a strain or a field, and directions in which it slides are pinned. That can leave one cell's modulus a fifth too high. The moduli are Voigt's averages, an upper bound. Neighbours are counted within 1.32 times the cation's usual distance to its three nearest anions, and their means are over the cations. The mean bond length averages each kind of bond's median. The formation energy is from the elements' crystals and molecules, whose runs had their own cutoff and k-meshes, with no correction. The electrons' responses are plain r²SCAN's. The spectrum is of independent electrons on a finer mesh, with the empty bands raised by HSE06's shift. Tauc's line is fitted where α is 30,000 to 200,000 per cm, and no gap is given where it ends well below the cells' lowest transitions. The index is at 633 nm, from ε∞ in a finite field, with that spectrum's dispersion.", "check_against_measurements": {"summary": "Against measurements on dense films and bulk glasses of oxides and oxynitrides, this method's mean error, and its root-mean-square error in a change, were: density 1% low and 5% (45 cases); Young's modulus 18% low and 21% (29 cases); index 1% high and 3% (34 cases); dielectric constant κ 3% low and 37% (76 cases); Tauc gap 13% low and 23% (31 cases, and 1 with no value). Over amorphous materials of all sorts, they were 1% high and 2% for 50 bond lengths, and 1% high and 13% for 53 coordination numbers. No formation energy or thermal conductivity was compared.", "properties": {"density": {"bar": "met", "least_change_taken_as_resolved": "12%"}, "Young's modulus": {"bar": "missed, with an error in a change of 21% (23% among films), against a bar of 11% and 64% for predicting no change", "least_change_taken_as_resolved": "26%"}, "refractive index": {"bar": "missed, with an error in a change of 4.1% among films, against a bar of 3.5% and 19% for predicting no change", "least_change_taken_as_resolved": "7%"}, "dielectric constant κ": {"bar": "missed, with an error in a change of 37% (45% among films), against a bar of 15% and 90% for predicting no change", "least_change_taken_as_resolved": "57%"}, "Tauc gap": {"bar": "missed, with an error in a change of 23%, against a bar of 9% and 39% for predicting no change", "least_change_taken_as_resolved": "26%"}, "mean bond length": {"bar": "missed, with an error in a change of 2.7% among films, against a bar of 2% and 22% for predicting no change", "least_change_taken_as_resolved": "4%"}, "mean coordination number": {"bar": "missed, with an error in a change of 13% (15% among films), against a bar of 10% and 69% for predicting no change", "least_change_taken_as_resolved": "17%"}}}, "known_limit": "In the comparison with measurements, five of nine films with much La or Zr had a calculated κ of 1.6 to 1.8 times the measured one, though two of LaLuO₃ had a third too little. So a rise in κ that comes from adding either may not be real.", "atoms_in_the_cell": {"La": 17, "O": 68, "Ta": 17}, "density_g_per_cm3": 7.298, "youngs_modulus_gpa": 78.788, "mean_coordination": 6.529, "mean_bond_length_angstrom": 2.287, "formation_energy_ev_per_atom": -3.448, "static_dielectric_constant": 20.276, "refractive_index": 2.064, "tauc_gap_ev": 5.328, "bulk_modulus_gpa": 60.287, "shear_modulus_gpa": 30.724, "electronic_dielectric_constant": 4.123, "hse06_gap_between_levels_at_gamma_ev": 5.345, "failures": [], "structure_from_the_learned_potential": {"cubic_cell_side_angstrom": 11.507, "positions_angstrom": {"La": [[5.999, 2.618, 6.019], [6.868, 1.917, 2.206], [6.082, 10.766, 7.614], [9.368, 9.118, 7.156], [1.125, 3.161, 5.564], [5.176, 2.339, 10.035], [6.259, 8.613, 10.526], [2.888, 6.102, 11.226], [9.263, 9.815, 2.265], [7.957, 5.076, 8.078], [5.02, 7.726, 2.331], [4.038, 5.015, 7.912], [9.708, 3.208, 0.486], [0.303, 6.266, 7.889], [2.472, 7.958, 5.019], [9.785, 7.236, 10.86], [0.476, 10.304, 9.99]], "O": [[4.304, 7.031, 9.177], [9.741, 0.469, 9.415], [10.779, 8.656, 8.972], [0.462, 3.717, 7.75], [6.446, 5.555, 2.013], [4.511, 9.492, 3.813], [4.507, 0.95, 7.656], [5.441, 3.47, 3.691], [7.693, 1.93, 4.45], [2.356, 7.477, 7.271], [4.737, 8.411, 6.469], [8.416, 9.78, 11.41], [11.292, 3.729, 10.48], [1.987, 5.168, 9.279], [7.078, 10.944, 2.808], [8.942, 5.604, 1.059], [3.283, 4.685, 1.863], [3.577, 4.049, 5.688], [4.86, 4.655, 10.617], [2.453, 3.149, 3.574], [0.902, 5.775, 5.613], [0.385, 3.197, 1.657], [1.049, 9.644, 5.772], [4.937, 1.309, 0.872], [5.439, 0.402, 5.147], [10.102, 10.411, 4.674], [5.139, 6.935, 0.235], [7.618, 8.039, 1.706], [9.174, 3.011, 8.55], [1.669, 0.962, 6.528], [7.083, 9.603, 5.59], [11.027, 8.908, 0.672], [10.21, 7.059, 6.006], [0.788, 0.679, 3.951], [6.562, 0.395, 9.861], [9.844, 6.006, 9.006], [0.444, 6.453, 0.505], [2.33, 10.397, 8.328], [8.886, 3.135, 2.636], [7.87, 9.861, 8.862], [3.563, 0.439, 10.192], [3.055, 2.786, 8.541], [1.12, 1.281, 9.313], [10.887, 4.178, 4.381], [7.597, 7.48, 7.223], [2.058, 8.299, 10.009], [8.865, 5.394, 4.102], [8.026, 3.921, 6.026], [0.893, 9.606, 2.897], [4.794, 9.59, 9.087], [7.356, 6.32, 10.335], [10.697, 11.345, 7.182], [6.782, 7.309, 4.102], [4.803, 9.904, 0.602], [7.059, 3.513, 0.108], [2.442, 3.244, 11.209], [1.908, 10.615, 0.564], [7.81, 0.953, 7.161], [10.849, 0.122, 1.482], [10.187, 2.103, 5.833], [8.388, 1.042, 0.409], [2.497, 1.117, 1.757], [3.972, 6.343, 4.016], [2.603, 7.821, 1.503], [9.871, 7.451, 3.054], [0.782, 6.928, 3.436], [5.794, 5.687, 6.396], [5.949, 3.615, 8.201]], "Ta": [[3.257, 8.508, 8.617], [8.169, 6.427, 2.579], [3.89, 4.44, 3.832], [1.226, 3.29, 9.443], [6.36, 5.284, 0.061], [10.798, 6.15, 4.494], [0.087, 11.147, 5.478], [9.043, 3.278, 4.573], [9.486, 1.487, 7.609], [2.664, 0.803, 8.115], [0.77, 7.825, 1.723], [6.251, 7.405, 5.937], [6.044, 10.45, 4.275], [2.158, 3.052, 1.57], [0.965, 11.333, 2.2], [8.258, 11.384, 10.429], [3.74, 11.412, 0.424]]}}, "structure_relaxed_by_dft": {"cubic_cell_side_angstrom": 11.408, "positions_angstrom": {"La": [[5.948, 2.612, 5.96], [6.757, 1.866, 2.21], [6.029, 10.725, 7.562], [9.303, 9.07, 6.99], [1.168, 3.13, 5.535], [5.119, 2.352, 9.961], [6.237, 8.468, 10.391], [2.883, 6.044, 11.136], [9.123, 9.813, 2.156], [7.871, 5.05, 8.019], [4.99, 7.717, 2.29], [3.98, 5.021, 7.81], [9.606, 2.952, 0.421], [0.3, 6.321, 7.811], [2.462, 8.069, 4.933], [9.719, 7.098, 10.79], [0.439, 10.189, 9.885]], "O": [[4.332, 6.98, 9.116], [9.704, 0.565, 9.462], [10.708, 8.536, 8.814], [0.297, 3.609, 7.708], [6.349, 5.494, 2.076], [4.37, 9.427, 3.817], [4.474, 1.008, 7.559], [5.43, 3.442, 3.669], [7.668, 1.83, 4.429], [2.438, 7.36, 7.146], [4.717, 8.46, 6.478], [8.383, 9.583, 11.239], [11.192, 3.725, 10.475], [1.917, 5.143, 9.171], [6.936, 10.807, 2.771], [8.671, 5.486, 0.983], [3.275, 4.682, 1.844], [3.588, 4.012, 5.644], [4.857, 4.613, 10.574], [2.455, 3.167, 3.549], [0.879, 5.632, 5.613], [0.385, 3.056, 1.645], [0.893, 9.589, 5.753], [4.863, 1.326, 0.851], [5.336, 0.431, 5.088], [9.914, 10.404, 4.631], [5.152, 6.852, 0.25], [7.536, 7.985, 1.681], [8.992, 3.0, 8.661], [1.629, 0.927, 6.467], [7.039, 9.548, 5.572], [10.948, 8.845, 0.61], [10.123, 7.022, 5.899], [0.742, 0.735, 3.916], [6.491, 0.412, 9.786], [9.787, 5.909, 8.933], [0.441, 6.353, 0.531], [2.353, 10.281, 8.193], [8.816, 3.07, 2.583], [7.856, 9.85, 8.752], [3.523, 0.438, 10.059], [2.973, 2.799, 8.417], [1.095, 1.261, 9.249], [10.845, 4.071, 4.265], [7.518, 7.451, 7.223], [2.026, 8.194, 9.868], [8.819, 5.322, 4.062], [8.049, 3.853, 5.991], [0.851, 9.55, 2.875], [4.781, 9.536, 9.05], [7.307, 6.241, 10.208], [10.571, 11.252, 7.222], [6.806, 7.297, 4.084], [4.785, 9.793, 0.606], [6.998, 3.389, 0.108], [2.436, 3.233, 11.098], [1.873, 10.541, 0.53], [7.804, 0.982, 7.144], [10.74, 0.171, 1.392], [10.163, 1.995, 5.768], [8.254, 0.831, 0.524], [2.528, 1.079, 1.783], [3.969, 6.367, 4.032], [2.573, 7.766, 1.505], [9.891, 7.302, 2.862], [0.854, 6.882, 3.47], [5.763, 5.666, 6.318], [5.887, 3.619, 8.118]], "Ta": [[3.268, 8.45, 8.505], [8.093, 6.373, 2.577], [3.899, 4.463, 3.79], [1.171, 3.284, 9.363], [6.389, 5.209, 0.119], [10.76, 6.044, 4.438], [11.405, 11.152, 5.454], [9.016, 3.182, 4.514], [9.457, 1.56, 7.627], [2.642, 0.806, 8.057], [0.727, 7.758, 1.728], [6.204, 7.403, 5.905], [5.943, 10.354, 4.267], [2.164, 3.009, 1.562], [0.939, 11.283, 2.174], [8.18, 11.231, 10.307], [3.706, 11.293, 0.396]]}}, "run_times": ["melt and quench on the learned potential PET-MAD-S 1.6, 4 runs (102 atoms): 7,654 to 8,829 s each on 4 vCPUs (AMD EPYC).", "r²SCAN+rVV10 relaxation in VASP, 6 runs (102 atoms): 805 to 7,633 s each on 16 vCPUs (AMD EPYC, Intel Xeon).", "r²SCAN response to a field in VASP, 4 runs (102 atoms): 2,048 to 4,645 s each on 16 vCPUs (AMD EPYC, Intel Xeon).", "r²SCAN+rVV10 force constants in VASP, 4 runs (102 atoms): 1,129 to 1,712 s each on 16 vCPUs (AMD EPYC, Intel Xeon).", "r²SCAN+rVV10 elastic constants in VASP, 6 runs (102 atoms): 863 to 3,049 s each on 16 vCPUs (AMD EPYC, Intel Xeon).", "HSE06 levels in VASP, 4 runs (102 atoms): 391 to 412 s each on 16 vCPUs (AMD EPYC, Intel Xeon).", "r²SCAN optical spectrum in VASP, 4 runs (102 atoms): 1,041 to 1,509 s each on 16 vCPUs (AMD EPYC, Intel Xeon).", "melt and quench on the learned potential PET-MAD-S 1.6 (with VASP's single points, to correct its pressure), 2 runs (102 atoms): 9,979 to 10,361 s each on 4 vCPUs (AMD EPYC)."]}